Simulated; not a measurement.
{"formula": "WCrRuPt", "space_group": "Pmmm", "property": "Bader charges", "method": {"name": "r²SCAN, with Bader's analysis of the density", "program": "our DFT code", "known_error": "In our tests on over 100 crystals, our DFT code's and VASP's mean charges of an element differed by 0.01 e in the median, and by about 0.3 e at most, in perchlorates, where our DFT code's match a calculation with all the electrons."}, "notes": ["A Bader charge is not an oxidation state: in a salt it's usually smaller, and in an alloy it also counts how the atoms share the space.", "Our own script averages the atoms' charges, and gives any maximum of the density on a bond between two like atoms of a non-metal or metalloid to those atoms.", "Electrons between the atoms, as in an electride, count as an atom's unless the density has a maximum there.", "The values leave out spin–orbit coupling.", "The remaining notes are on the crystal's structure and ground state.", "r²SCAN puts the magnetic metals Cr, Fe and Co too low in energy beside many of their compounds, so one that has been made can seem unstable, most of all where that element is among its competing phases.", "r²SCAN can give a metal moments that are too large, or that the real one lacks, and can choose the wrong order."], "structure": {"cell": {"a": 3.771, "b": 3.799, "c": 3.959}, "sites": [["W", "1a", 0, 0, 0], ["Cr", "1d", 0.5, 0, 0.5], ["Ru", "1f", 0.5, 0.5, 0], ["Pt", "1g", 0, 0.5, 0.5]], "relaxed_in": "r²SCAN", "starting_structure": "a calculated one from the Alexandria database"}, "values": {"mean_charges_e": {"W": 0.77, "Cr": 0.85, "Ru": -0.41, "Pt": -1.2}, "mean_basin_volumes_Å3": {"W": 14.0, "Cr": 9.7, "Ru": 15.1, "Pt": 17.9}}, "ground_state": {"method": "r²SCAN", "program": "our DFT code", "energy_above_hull_meV_per_atom": 146, "magnetic_order": "antiferromagnetic"}, "run_times": {"this_property": ["Our DFT code, r²SCAN single point with Bader charges (8 atoms, 2,025 k-points, spin-polarised): 39 s on 16 vCPUs (AMD EPYC)."]}}